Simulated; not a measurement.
{"material": "amorphous Be₂Nd₂O₅ on GaN", "family": "amorphous insulators on GaN and silicon carbide", "design": {"channel": "GaN", "host": "Be", "guest": "Nd", "share": 0.5, "nitrogen": 0}, "what": "one periodic stack of amorphous Be₂Nd₂O₅ and GaN(0001), with two interfaces", "formula": "Be26Ga120Nd26H18N120O74", "method": "Quenched from the melt with the learned potential PET-MAD, and partly relaxed in r²SCAN (our DFT code) with the channel's inner planes held. The barriers use this stack's line-up, HSE06 edges for the channel, and dielectric-dependent PBE0 edges for the vibrating glass. The channel is two mirrored halves, whose backs are capped with hydrogen and face each other across a gap.", "check_against_measurements": {"summary": "Barriers for holes were compared with 18 photoemission values from three groups, mostly of simple oxides on GaN. A change of insulator within one group's values was 0.63 eV off, against 1.03 eV for predicting no change, but among the metal oxides alone it was hardly better than predicting no change. Barriers for electrons failed the same check (1.6 eV off, no better than no change), and oxynitrides, the interface's own dipole and the other properties are unchecked.", "properties": {"barrier for holes": {"bar": "missed, with an error in a change of 0.63 eV, where 0.5 was allowed and predicting no change gives 1.03", "least_change_taken_as_resolved": "0.65 eV"}}, "failed": {"barrier for electrons": "an error in a change of 1.63 eV, against a bar of 0.50 and 1.60 for predicting no change"}}, "known_limit": "Against 12 measured cases on GaN and SiC, ten of this method's conduction edges were within about 0.8 eV, as often high as low. MgO's was about 3 eV too low, and that of an oxide of Al and Ti 1.5 eV too high. So a change in the barrier for electrons between insulators was no better than predicting none. Where our DFT code holds a lanthanide's 4f shell in the core, it uses pslibrary's PAW files with an added f projector. That projector was set by agreement with VASP, so a repeat in VASP isn't wholly independent.", "caveats": ["The learned potential treated Nd as La. DFT has Nd with its 4f shell in the core, so the edges leave out any 4f levels.", "By our own rule, a cell is partly crystallised if its cations' strongest Bragg peak is over half a perfect crystal's. Glassy ones have 0.15 to 0.4 of it, and some lie between.", "The hybrid's gaps of these glasses can miss those of real films by about 2 eV either way. Silica's is 9.9 eV against a measured 8.9 (Afanas'ev and Stesmans, 2000), and MgO's barriers on GaN are 2.3 eV for holes and 0.1 for electrons, against a measured 1.2 and 2.8 (Supardan and colleagues, 2019)."], "quench_ps": 13.8, "partly_crystallised": false, "strongest_bragg_peak_of_the_cations": 0.168, "barriers_ev": {"electrons": 1.103, "holes": 1.606}, "r2scan_gap_at_one_k_point_ev": 1.922, "largest_force_left_ev_angstrom": 0.038, "structure_from_learned_potential": {"lattice_angstrom": [[9.567, 5.524, 0.0], [-9.567, 5.524, 0.0], [0.0, 0.0, 46.235]], "sites_fractional": [["Ga", 0.0036, 0.5056, 0.6045], ["Ga", 0.1699, 0.8362, 0.597], ["Ga", 0.0005, 0.0035, 0.6044], ["Ga", 0.1664, 0.3322, 0.6088], ["Ga", 0.3355, 0.6663, 0.6046], ["Ga", 0.3354, 0.1661, 0.6118], ["Ga", 0.503, 0.4972, 0.609], ["Ga", 0.661, 0.83, 0.6074], ["Ga", 0.5018, 0.9976, 0.6085], ["Ga", 0.6805, 0.3443, 0.606], ["Ga", 0.836, 0.6717, 0.6047], ["Ga", 0.8365, 0.1656, 0.6065], ["N", 0.1707, 0.6694, 0.5908], ["N", 0.338, 0.0042, 0.5935], ["N", 0.1723, 0.1692, 0.5939], ["N", 0.3342, 0.4966, 0.5939], ["N", 0.4996, 0.8337, 0.5914], ["N", 0.5034, 0.3303, 0.5945], ["N", 0.6659, 0.6657, 0.5934], ["N", 0.8297, 0.9961, 0.5923], ["N", 0.669, 0.1684, 0.5945], ["N", 0.84, 0.5087, 0.5905], ["N", 0.0035, 0.8382, 0.591], ["N", 0.0025, 0.336, 0.5931], ["Ga", 0.1673, 0.665, 0.5487], ["Ga", 0.3374, 0.0044, 0.5503], ["Ga", 0.1689, 0.168, 0.5514], ["Ga", 0.3336, 0.4985, 0.5513], ["Ga", 0.5004, 0.8339, 0.5503], ["Ga", 0.5001, 0.3329, 0.5519], ["Ga", 0.6653, 0.6662, 0.551], ["Ga", 0.8317, 0.999, 0.5504], ["Ga", 0.667, 0.1668, 0.5514], ["Ga", 0.8336, 0.5006, 0.5494], ["Ga", 0.9983, 0.8337, 0.5488], ["Ga", 0.0007, 0.333, 0.5508], ["N", 0.0, 0.5, 0.5368], ["N", 0.1667, 0.8333, 0.5368], ["N", 0.0, 0.0, 0.5368], ["N", 0.1667, 0.3333, 0.5368], ["N", 0.3333, 0.6667, 0.5368], ["N", 0.3333, 0.1667, 0.5368], ["N", 0.5, 0.5, 0.5368], ["N", 0.6667, 0.8333, 0.5368], ["N", 0.5, 0.0, 0.5368], ["N", 0.6667, 0.3333, 0.5368], ["N", 0.8333, 0.6667, 0.5368], ["N", 0.8333, 0.1667, 0.5368], ["Ga", 0.0, 0.5, 0.4945], ["Ga", 0.1667, 0.8333, 0.4945], ["Ga", 0.0, 0.0, 0.4945], ["Ga", 0.1667, 0.3333, 0.4945], ["Ga", 0.3333, 0.6667, 0.4945], ["Ga", 0.3333, 0.1667, 0.4945], ["Ga", 0.5, 0.5, 0.4945], ["Ga", 0.6667, 0.8333, 0.4945], ["Ga", 0.5, 0.0, 0.4945], ["Ga", 0.6667, 0.3333, 0.4945], ["Ga", 0.8333, 0.6667, 0.4945], ["Ga", 0.8333, 0.1667, 0.4945], ["N", 0.1667, 0.6667, 0.4807], ["N", 0.3333, 1.0, 0.4807], ["N", 0.1667, 0.1667, 0.4807], ["N", 0.3333, 0.5, 0.4807], ["N", 0.5, 0.8333, 0.4807], ["N", 0.5, 0.3333, 0.4807], ["N", 0.6667, 0.6667, 0.4807], ["N", 0.8333, 1.0, 0.4807], ["N", 0.6667, 0.1667, 0.4807], ["N", 0.8333, 0.5, 0.4807], ["N", 0.0, 0.8333, 0.4807], ["N", 1.0, 0.3333, 0.4807], ["Ga", 0.1667, 0.6667, 0.4383], ["Ga", 0.3333, 1.0, 0.4383], ["Ga", 0.1667, 0.1667, 0.4383], ["Ga", 0.3333, 0.5, 0.4383], ["Ga", 0.5, 0.8333, 0.4383], ["Ga", 0.5, 0.3333, 0.4383], ["Ga", 0.6667, 0.6667, 0.4383], ["Ga", 0.8333, 1.0, 0.4383], ["Ga", 0.6667, 0.1667, 0.4383], ["Ga", 0.8333, 0.5, 0.4383], ["Ga", 0.0, 0.8333, 0.4383], ["Ga", 1.0, 0.3333, 0.4383], ["N", 0.0, 0.5, 0.4245], ["N", 0.1667, 0.8333, 0.4245], ["N", 0.0, 0.0, 0.4245], ["N", 0.1667, 0.3333, 0.4245], ["N", 0.3333, 0.6667, 0.4245], ["N", 0.3333, 0.1667, 0.4245], ["N", 0.5, 0.5, 0.4245], ["N", 0.6667, 0.8333, 0.4245], ["N", 0.5, 0.0, 0.4245], ["N", 0.6667, 0.3333, 0.4245], ["N", 0.8333, 0.6667, 0.4245], ["N", 0.8333, 0.1667, 0.4245], ["Ga", 0.0, 0.5, 0.3822], ["Ga", 0.1667, 0.8333, 0.3822], ["Ga", 0.0, 0.0, 0.3822], ["Ga", 0.1667, 0.3333, 0.3822], ["Ga", 0.3333, 0.6667, 0.3822], ["Ga", 0.3333, 0.1667, 0.3822], ["Ga", 0.5, 0.5, 0.3822], ["Ga", 0.6667, 0.8333, 0.3822], ["Ga", 0.5, 0.0, 0.3822], ["Ga", 0.6667, 0.3333, 0.3822], ["Ga", 0.8333, 0.6667, 0.3822], ["Ga", 0.8333, 0.1667, 0.3822], ["N", 0.1667, 0.6667, 0.3683], ["N", 0.3333, 1.0, 0.3683], ["N", 0.1667, 0.1667, 0.3683], ["N", 0.3333, 0.5, 0.3683], ["N", 0.5, 0.8333, 0.3683], ["N", 0.5, 0.3333, 0.3683], ["N", 0.6667, 0.6667, 0.3683], ["N", 0.8333, 1.0, 0.3683], ["N", 0.6667, 0.1667, 0.3683], ["N", 0.8333, 0.5, 0.3683], ["N", 0.0, 0.8333, 0.3683], ["N", 1.0, 0.3333, 0.3683], ["H", 0.3333, 1.0, 0.3462], ["H", 0.1667, 0.1667, 0.3462], ["H", 0.3333, 0.5, 0.3462], ["H", 0.5, 0.8333, 0.3462], ["H", 0.6667, 0.6667, 0.3462], ["H", 0.6667, 0.1667, 0.3462], ["H", 0.8333, 0.5, 0.3462], ["H", 0.0, 0.8333, 0.3462], ["H", 1.0, 0.3333, 0.3462], ["Ga", 0.0042, 0.5019, 0.0015], ["Ga", 0.1667, 0.8361, 0.0007], ["Ga", 0.9981, 0.0054, 0.9998], ["Ga", 0.1687, 0.3375, 0.9978], ["Ga", 0.3386, 0.6701, 0.0013], ["Ga", 0.3336, 0.1631, 0.0004], ["Ga", 0.4945, 0.4898, 0.0024], ["Ga", 0.674, 0.8322, 0.9986], ["Ga", 0.4961, 0.9965, 0.999], ["Ga", 0.658, 0.3276, 0.9992], ["Ga", 0.8288, 0.6595, 1.0], ["Ga", 0.8278, 0.1626, 0.0001], ["N", 0.1695, 0.671, 0.0147], ["N", 0.3333, 0.9984, 0.0149], ["N", 0.169, 0.1701, 0.0127], ["N", 0.332, 0.4996, 0.0148], ["N", 0.5079, 0.8362, 0.0128], ["N", 0.4976, 0.3262, 0.0158], ["N", 0.6634, 0.6613, 0.0134], ["N", 0.8317, 0.9999, 0.0148], ["N", 0.6621, 0.1644, 0.013], ["N", 0.831, 0.494, 0.0131], ["N", 0.9946, 0.8327, 0.0124], ["N", 0.9977, 0.3298, 0.0131], ["Ga", 0.1674, 0.6677, 0.0565], ["Ga", 0.3339, 0.0001, 0.0565], ["Ga", 0.1675, 0.1679, 0.0555], ["Ga", 0.3325, 0.4994, 0.0564], ["Ga", 0.5018, 0.8343, 0.0556], ["Ga", 0.4999, 0.332, 0.057], ["Ga", 0.6663, 0.6665, 0.056], ["Ga", 0.833, 0.9999, 0.0564], ["Ga", 0.6659, 0.1665, 0.0556], ["Ga", 0.8326, 0.4987, 0.0559], ["Ga", 0.9993, 0.8335, 0.0556], ["Ga", 0.0, 0.3323, 0.0557], ["N", 0.0, 0.5, 0.07], ["N", 0.1667, 0.8333, 0.07], ["N", 0.0, 0.0, 0.07], ["N", 0.1667, 0.3333, 0.07], ["N", 0.3333, 0.6667, 0.07], ["N", 0.3333, 0.1667, 0.07], ["N", 0.5, 0.5, 0.07], ["N", 0.6667, 0.8333, 0.07], ["N", 0.5, 0.0, 0.07], ["N", 0.6667, 0.3333, 0.07], ["N", 0.8333, 0.6667, 0.07], ["N", 0.8333, 0.1667, 0.07], ["Ga", 0.0, 0.5, 0.1123], ["Ga", 0.1667, 0.8333, 0.1123], ["Ga", 0.0, 0.0, 0.1123], ["Ga", 0.1667, 0.3333, 0.1123], ["Ga", 0.3333, 0.6667, 0.1123], ["Ga", 0.3333, 0.1667, 0.1123], ["Ga", 0.5, 0.5, 0.1123], ["Ga", 0.6667, 0.8333, 0.1123], ["Ga", 0.5, 0.0, 0.1123], ["Ga", 0.6667, 0.3333, 0.1123], ["Ga", 0.8333, 0.6667, 0.1123], ["Ga", 0.8333, 0.1667, 0.1123], ["N", 0.1667, 0.6667, 0.1262], ["N", 0.3333, 1.0, 0.1262], ["N", 0.1667, 0.1667, 0.1262], ["N", 0.3333, 0.5, 0.1262], ["N", 0.5, 0.8333, 0.1262], ["N", 0.5, 0.3333, 0.1262], ["N", 0.6667, 0.6667, 0.1262], ["N", 0.8333, 1.0, 0.1262], ["N", 0.6667, 0.1667, 0.1262], ["N", 0.8333, 0.5, 0.1262], ["N", 0.0, 0.8333, 0.1262], ["N", 1.0, 0.3333, 0.1262], ["Ga", 0.1667, 0.6667, 0.1685], ["Ga", 0.3333, 1.0, 0.1685], ["Ga", 0.1667, 0.1667, 0.1685], ["Ga", 0.3333, 0.5, 0.1685], ["Ga", 0.5, 0.8333, 0.1685], ["Ga", 0.5, 0.3333, 0.1685], ["Ga", 0.6667, 0.6667, 0.1685], ["Ga", 0.8333, 1.0, 0.1685], ["Ga", 0.6667, 0.1667, 0.1685], ["Ga", 0.8333, 0.5, 0.1685], ["Ga", 0.0, 0.8333, 0.1685], ["Ga", 1.0, 0.3333, 0.1685], ["N", 0.0, 0.5, 0.1824], ["N", 0.1667, 0.8333, 0.1824], ["N", 0.0, 0.0, 0.1824], ["N", 0.1667, 0.3333, 0.1824], ["N", 0.3333, 0.6667, 0.1824], ["N", 0.3333, 0.1667, 0.1824], ["N", 0.5, 0.5, 0.1824], ["N", 0.6667, 0.8333, 0.1824], ["N", 0.5, 0.0, 0.1824], ["N", 0.6667, 0.3333, 0.1824], ["N", 0.8333, 0.6667, 0.1824], ["N", 0.8333, 0.1667, 0.1824], ["Ga", 0.0, 0.5, 0.2247], ["Ga", 0.1667, 0.8333, 0.2247], ["Ga", 0.0, 0.0, 0.2247], ["Ga", 0.1667, 0.3333, 0.2247], ["Ga", 0.3333, 0.6667, 0.2247], ["Ga", 0.3333, 0.1667, 0.2247], ["Ga", 0.5, 0.5, 0.2247], ["Ga", 0.6667, 0.8333, 0.2247], ["Ga", 0.5, 0.0, 0.2247], ["Ga", 0.6667, 0.3333, 0.2247], ["Ga", 0.8333, 0.6667, 0.2247], ["Ga", 0.8333, 0.1667, 0.2247], ["N", 0.1667, 0.6667, 0.2385], ["N", 0.3333, 1.0, 0.2385], ["N", 0.1667, 0.1667, 0.2385], ["N", 0.3333, 0.5, 0.2385], ["N", 0.5, 0.8333, 0.2385], ["N", 0.5, 0.3333, 0.2385], ["N", 0.6667, 0.6667, 0.2385], ["N", 0.8333, 1.0, 0.2385], ["N", 0.6667, 0.1667, 0.2385], ["N", 0.8333, 0.5, 0.2385], ["N", 0.0, 0.8333, 0.2385], ["N", 1.0, 0.3333, 0.2385], ["H", 0.3333, 1.0, 0.2606], ["H", 0.1667, 0.1667, 0.2606], ["H", 0.3333, 0.5, 0.2606], ["H", 0.5, 0.8333, 0.2606], ["H", 0.6667, 0.6667, 0.2606], ["H", 0.6667, 0.1667, 0.2606], ["H", 0.8333, 0.5, 0.2606], ["H", 0.0, 0.8333, 0.2606], ["H", 1.0, 0.3333, 0.2606], ["Be", 0.4658, 0.3051, 0.9484], ["Be", 0.085, 0.1314, 0.8638], ["O", 0.7996, 0.1336, 0.96], ["O", 0.3466, 0.1495, 0.6513], ["O", 0.883, 0.4447, 0.8277], ["O", 0.9673, 0.1538, 0.7893], ["O", 0.6377, 0.3943, 0.7283], ["O", 0.593, 0.2719, 0.7907], ["Nd", 0.9793, 0.3274, 0.928], ["O", 0.8899, 0.3345, 0.7652], ["Be", 0.7761, 0.7375, 0.9419], ["Be", 0.3285, 0.9899, 0.949], ["O", 0.1917, 0.0612, 0.8677], ["Nd", 0.4177, 0.5414, 0.9302], ["O", 0.7306, 0.0699, 0.8192], ["O", 0.9033, 0.5592, 0.6886], ["Nd", 0.8097, 0.4958, 0.7864], ["O", 0.0421, 0.5266, 0.9624], ["O", 0.495, 0.4715, 0.6483], ["O", 0.9249, 0.833, 0.9192], ["Nd", 0.4793, 0.6023, 0.7905], ["Be", 0.9289, 0.2117, 0.7619], ["O", 0.051, 0.6503, 0.879], ["O", 0.547, 0.9396, 0.7388], ["O", 0.4383, 0.9974, 0.7861], ["O", 0.3951, 0.3414, 0.706], ["O", 0.3377, 0.1348, 0.7572], ["Nd", 0.1878, 0.7285, 0.6774], ["O", 0.2985, 0.9735, 0.9123], ["O", 0.8108, 0.6247, 0.9594], ["O", 0.7005, 0.2003, 0.6951], ["Be", 0.9655, 0.1464, 0.7222], ["O", 0.0485, 0.9415, 0.7384], ["O", 0.6583, 0.8142, 0.7675], ["O", 0.918, 0.0336, 0.8577], ["O", 0.9927, 0.056, 0.9615], ["Nd", 0.197, 0.22, 0.7802], ["Be", 0.4873, 0.6845, 0.8476], ["O", 0.8658, 0.1579, 0.6456], ["O", 0.6156, 0.8121, 0.6461], ["Nd", 0.3424, 0.4919, 0.6777], ["Nd", 0.7074, 0.9862, 0.6807], ["O", 0.4909, 0.9609, 0.647], ["O", 0.1726, 0.3794, 0.9584], ["O", 0.6282, 0.3289, 0.9583], ["O", 0.4419, 0.7958, 0.6903], ["Nd", 0.036, 0.7724, 0.8411], ["O", 0.1854, 0.5489, 0.9173], ["O", 0.6315, 0.7312, 0.8336], ["Be", 0.8386, 0.0084, 0.9495], ["O", 0.1427, 0.3071, 0.6489], ["O", 0.1553, 0.5256, 0.7009], ["O", 0.0795, 0.2109, 0.8929], ["Be", 0.2123, 0.0979, 0.831], ["O", 0.35, 0.7348, 0.773], ["Nd", 0.1456, 0.0831, 0.9268], ["Nd", 0.7878, 0.4397, 0.873], ["O", 0.5401, 0.9056, 0.8836], ["Nd", 0.2942, 0.7163, 0.8814], ["Be", 0.6247, 0.7208, 0.7389], ["Be", 0.7036, 0.6275, 0.8313], ["O", 0.1029, 0.98, 0.8093], ["O", 0.2982, 0.8983, 0.7172], ["Be", 0.2719, 0.9868, 0.8804], ["O", 0.789, 0.6448, 0.8601], ["O", 0.0613, 0.8585, 0.6819], ["O", 0.6508, 0.6505, 0.9198], ["Be", 0.0089, 0.1463, 0.6573], ["Nd", 0.6535, 0.1984, 0.7449], ["O", 0.2515, 0.4498, 0.7838], ["Nd", 0.5315, 0.0374, 0.8381], ["Nd", 0.5545, 0.3033, 0.6748], ["O", 0.34, 0.662, 0.9618], ["O", 0.1794, 0.8734, 0.9614], ["Nd", 0.6191, 0.0627, 0.922], ["O", 0.8209, 0.085, 0.7392], ["O", 0.4123, 0.3158, 0.9137], ["Be", 0.6965, 0.929, 0.7423], ["Be", 0.5169, 0.4247, 0.7283], ["O", 0.4671, 0.9879, 0.9588], ["Nd", 0.8838, 0.7184, 0.7172], ["Be", 0.8773, 0.5606, 0.6549], ["Be", 0.4294, 0.1458, 0.7856], ["O", 0.015, 0.5465, 0.6432], ["O", 0.9799, 0.1254, 0.6909], ["Be", 0.4569, 0.8909, 0.7679], ["O", 0.4627, 0.4316, 0.9647], ["O", 0.3659, 0.1826, 0.8154], ["Be", 0.4664, 0.8076, 0.655], ["O", 0.992, 0.9958, 0.6443], ["O", 0.8215, 0.0313, 0.9138], ["Nd", 0.0301, 0.6973, 0.9292], ["O", 0.879, 0.702, 0.6438], ["O", 0.8504, 0.2369, 0.8796], ["O", 0.5661, 0.2671, 0.8529], ["O", 0.5727, 0.472, 0.8206], ["Be", 0.7494, 0.4671, 0.9466], ["O", 0.1723, 0.2288, 0.8363], ["O", 0.8343, 0.4511, 0.9218], ["O", 0.3865, 0.7153, 0.8294], ["Nd", 0.94, 0.2671, 0.8305], ["Be", 0.975, 0.8554, 0.6558], ["Nd", 0.1771, 0.8757, 0.7688], ["Be", 0.2892, 0.7181, 0.8056], ["Nd", 0.9318, 0.3585, 0.6782], ["O", 0.7429, 0.4023, 0.6442], ["Be", 0.5358, 0.3088, 0.8198], ["O", 0.1466, 0.7067, 0.8064], ["O", 0.0711, 0.2708, 0.7402], ["Nd", 0.3926, 0.3454, 0.8662], ["Nd", 0.834, 0.927, 0.8068], ["Nd", 0.1288, 0.5147, 0.7518], ["Nd", 0.7425, 0.8125, 0.8862], ["Be", 0.9054, 0.1215, 0.8861], ["O", 0.9946, 0.6484, 0.7506], ["O", 0.7329, 0.8458, 0.9597], ["O", 0.294, 0.9048, 0.8562], ["O", 0.8269, 0.6995, 0.8054], ["Be", 0.1916, 0.5481, 0.9527], ["O", 0.713, 0.8254, 0.716], ["O", 0.3451, 0.1484, 0.9596], ["O", 0.5359, 0.564, 0.7414], ["Be", 0.4267, 0.8776, 0.7153], ["O", 0.3272, 0.6684, 0.6443], ["O", 0.4278, 0.5829, 0.873], ["Nd", 0.2161, 0.0733, 0.7057]]}, "structure_after_r2scan": {"lattice_angstrom": [[9.567, 5.524, 0.0], [-9.567, 5.524, 0.0], [0.0, 0.0, 46.235]], "sites_fractional": [["Ga", 0.0038, 0.506, 0.6053], ["Ga", 0.17, 0.8364, 0.5979], ["Ga", 1.0, 0.0036, 0.6056], ["Ga", 0.1643, 0.3305, 0.6087], ["Ga", 0.3349, 0.6658, 0.6059], ["Ga", 0.3377, 0.1671, 0.6128], ["Ga", 0.5033, 0.4978, 0.6101], ["Ga", 0.6608, 0.8308, 0.6086], ["Ga", 0.5008, 0.9964, 0.6094], ["Ga", 0.6803, 0.3442, 0.607], ["Ga", 0.8361, 0.6722, 0.6056], ["Ga", 0.8341, 0.1648, 0.6068], ["N", 0.171, 0.6694, 0.5913], ["N", 0.3379, 0.0047, 0.594], ["N", 0.1724, 0.1684, 0.5945], ["N", 0.3337, 0.4961, 0.5945], ["N", 0.4988, 0.8325, 0.592], ["N", 0.5041, 0.3318, 0.595], ["N", 0.666, 0.6664, 0.5941], ["N", 0.8299, 0.9964, 0.5928], ["N", 0.6677, 0.1683, 0.5947], ["N", 0.8401, 0.5089, 0.5911], ["N", 0.0033, 0.8388, 0.5916], ["N", 0.0012, 0.3357, 0.5934], ["Ga", 0.1675, 0.6652, 0.5492], ["Ga", 0.3375, 0.0044, 0.5507], ["Ga", 0.1689, 0.1677, 0.5518], ["Ga", 0.3336, 0.4986, 0.5517], ["Ga", 0.5004, 0.8337, 0.5507], ["Ga", 0.5002, 0.3332, 0.5523], ["Ga", 0.6652, 0.6664, 0.5515], ["Ga", 0.8317, 0.9988, 0.5508], ["Ga", 0.6667, 0.1669, 0.5517], ["Ga", 0.8336, 0.5007, 0.5499], ["Ga", 0.9984, 0.8339, 0.5493], ["Ga", 0.0004, 0.3331, 0.551], ["N", 0.0, 0.5, 0.5368], ["N", 0.1667, 0.8333, 0.5368], ["N", 0.0, 0.0, 0.5368], ["N", 0.1667, 0.3333, 0.5368], ["N", 0.3333, 0.6667, 0.5368], ["N", 0.3333, 0.1667, 0.5368], ["N", 0.5, 0.5, 0.5368], ["N", 0.6667, 0.8333, 0.5368], ["N", 0.5, 0.0, 0.5368], ["N", 0.6667, 0.3333, 0.5368], ["N", 0.8333, 0.6667, 0.5368], ["N", 0.8333, 0.1667, 0.5368], ["Ga", 0.0, 0.5, 0.4945], ["Ga", 0.1667, 0.8333, 0.4945], ["Ga", 0.0, 0.0, 0.4945], ["Ga", 0.1667, 0.3333, 0.4945], ["Ga", 0.3333, 0.6667, 0.4945], ["Ga", 0.3333, 0.1667, 0.4945], ["Ga", 0.5, 0.5, 0.4945], ["Ga", 0.6667, 0.8333, 0.4945], ["Ga", 0.5, 0.0, 0.4945], ["Ga", 0.6667, 0.3333, 0.4945], ["Ga", 0.8333, 0.6667, 0.4945], ["Ga", 0.8333, 0.1667, 0.4945], ["N", 0.1667, 0.6667, 0.4807], ["N", 0.3333, 1.0, 0.4807], ["N", 0.1667, 0.1667, 0.4807], ["N", 0.3333, 0.5, 0.4807], ["N", 0.5, 0.8333, 0.4807], ["N", 0.5, 0.3333, 0.4807], ["N", 0.6667, 0.6667, 0.4807], ["N", 0.8333, 1.0, 0.4807], ["N", 0.6667, 0.1667, 0.4807], ["N", 0.8333, 0.5, 0.4807], ["N", 0.0, 0.8333, 0.4807], ["N", 1.0, 0.3333, 0.4807], ["Ga", 0.1667, 0.6667, 0.4383], ["Ga", 0.3333, 1.0, 0.4383], ["Ga", 0.1667, 0.1667, 0.4383], ["Ga", 0.3333, 0.5, 0.4383], ["Ga", 0.5, 0.8333, 0.4383], ["Ga", 0.5, 0.3333, 0.4383], ["Ga", 0.6667, 0.6667, 0.4383], ["Ga", 0.8333, 1.0, 0.4383], ["Ga", 0.6667, 0.1667, 0.4383], ["Ga", 0.8333, 0.5, 0.4383], ["Ga", 0.0, 0.8333, 0.4383], ["Ga", 1.0, 0.3333, 0.4383], ["N", 0.0, 0.5, 0.4245], ["N", 0.1667, 0.8333, 0.4245], ["N", 0.0, 0.0, 0.4245], ["N", 0.1667, 0.3333, 0.4245], ["N", 0.3333, 0.6667, 0.4245], ["N", 0.3333, 0.1667, 0.4245], ["N", 0.5, 0.5, 0.4245], ["N", 0.6667, 0.8333, 0.4245], ["N", 0.5, 0.0, 0.4245], ["N", 0.6667, 0.3333, 0.4245], ["N", 0.8333, 0.6667, 0.4245], ["N", 0.8333, 0.1667, 0.4245], ["Ga", 0.0, 0.5, 0.3822], ["Ga", 0.1667, 0.8333, 0.3822], ["Ga", 0.0, 0.0, 0.3822], ["Ga", 0.1667, 0.3333, 0.3822], ["Ga", 0.3333, 0.6667, 0.3822], ["Ga", 0.3333, 0.1667, 0.3822], ["Ga", 0.5, 0.5, 0.3822], ["Ga", 0.6667, 0.8333, 0.3822], ["Ga", 0.5, 0.0, 0.3822], ["Ga", 0.6667, 0.3333, 0.3822], ["Ga", 0.8333, 0.6667, 0.3822], ["Ga", 0.8333, 0.1667, 0.3822], ["N", 0.1667, 0.6667, 0.3683], ["N", 0.3333, 1.0, 0.3683], ["N", 0.1667, 0.1667, 0.3683], ["N", 0.3333, 0.5, 0.3683], ["N", 0.5, 0.8333, 0.3683], ["N", 0.5, 0.3333, 0.3683], ["N", 0.6667, 0.6667, 0.3683], ["N", 0.8333, 1.0, 0.3683], ["N", 0.6667, 0.1667, 0.3683], ["N", 0.8333, 0.5, 0.3683], ["N", 0.0, 0.8333, 0.3683], ["N", 1.0, 0.3333, 0.3683], ["H", 0.3333, 1.0, 0.3462], ["H", 0.1667, 0.1667, 0.3462], ["H", 0.3333, 0.5, 0.3462], ["H", 0.5, 0.8333, 0.3462], ["H", 0.6667, 0.6667, 0.3462], ["H", 0.6667, 0.1667, 0.3462], ["H", 0.8333, 0.5, 0.3462], ["H", 0.0, 0.8333, 0.3462], ["H", 1.0, 0.3333, 0.3462], ["Ga", 0.0038, 0.5029, 0.001], ["Ga", 0.1652, 0.8347, 0.0007], ["Ga", 0.9974, 0.0058, 0.9991], ["Ga", 0.1672, 0.3379, 0.9973], ["Ga", 0.3384, 0.6693, 0.0011], ["Ga", 0.3312, 0.1626, 0.0], ["Ga", 0.4918, 0.4894, 0.0017], ["Ga", 0.674, 0.8331, 0.9992], ["Ga", 0.4944, 0.9963, 0.9981], ["Ga", 0.6563, 0.328, 0.9989], ["Ga", 0.8276, 0.6603, 0.9997], ["Ga", 0.8283, 0.1643, 0.9994], ["N", 0.1696, 0.6706, 0.0147], ["N", 0.3325, 0.9986, 0.0145], ["N", 0.1679, 0.1704, 0.0125], ["N", 0.3304, 0.4988, 0.0148], ["N", 0.5071, 0.8371, 0.0127], ["N", 0.496, 0.326, 0.0155], ["N", 0.6618, 0.6605, 0.0133], ["N", 0.8326, 0.0024, 0.0147], ["N", 0.6613, 0.1645, 0.0123], ["N", 0.83, 0.4945, 0.0128], ["N", 0.9936, 0.833, 0.0124], ["N", 0.9972, 0.3311, 0.0129], ["Ga", 0.1674, 0.6676, 0.0564], ["Ga", 0.3339, 0.0002, 0.0562], ["Ga", 0.1672, 0.168, 0.0552], ["Ga", 0.3322, 0.4992, 0.0563], ["Ga", 0.5016, 0.8346, 0.0554], ["Ga", 0.4995, 0.3319, 0.0567], ["Ga", 0.6658, 0.6661, 0.0558], ["Ga", 0.8334, 0.0006, 0.0562], ["Ga", 0.6657, 0.1663, 0.0552], ["Ga", 0.8325, 0.4988, 0.0557], ["Ga", 0.9989, 0.8337, 0.0554], ["Ga", 0.9999, 0.3324, 0.0554], ["N", 0.0, 0.5, 0.07], ["N", 0.1667, 0.8333, 0.07], ["N", 0.0, 0.0, 0.07], ["N", 0.1667, 0.3333, 0.07], ["N", 0.3333, 0.6667, 0.07], ["N", 0.3333, 0.1667, 0.07], ["N", 0.5, 0.5, 0.07], ["N", 0.6667, 0.8333, 0.07], ["N", 0.5, 0.0, 0.07], ["N", 0.6667, 0.3333, 0.07], ["N", 0.8333, 0.6667, 0.07], ["N", 0.8333, 0.1667, 0.07], ["Ga", 0.0, 0.5, 0.1123], ["Ga", 0.1667, 0.8333, 0.1123], ["Ga", 0.0, 0.0, 0.1123], ["Ga", 0.1667, 0.3333, 0.1123], ["Ga", 0.3333, 0.6667, 0.1123], ["Ga", 0.3333, 0.1667, 0.1123], ["Ga", 0.5, 0.5, 0.1123], ["Ga", 0.6667, 0.8333, 0.1123], ["Ga", 0.5, 0.0, 0.1123], ["Ga", 0.6667, 0.3333, 0.1123], ["Ga", 0.8333, 0.6667, 0.1123], ["Ga", 0.8333, 0.1667, 0.1123], ["N", 0.1667, 0.6667, 0.1262], ["N", 0.3333, 1.0, 0.1262], ["N", 0.1667, 0.1667, 0.1262], ["N", 0.3333, 0.5, 0.1262], ["N", 0.5, 0.8333, 0.1262], ["N", 0.5, 0.3333, 0.1262], ["N", 0.6667, 0.6667, 0.1262], ["N", 0.8333, 1.0, 0.1262], ["N", 0.6667, 0.1667, 0.1262], ["N", 0.8333, 0.5, 0.1262], ["N", 0.0, 0.8333, 0.1262], ["N", 1.0, 0.3333, 0.1262], ["Ga", 0.1667, 0.6667, 0.1685], ["Ga", 0.3333, 1.0, 0.1685], ["Ga", 0.1667, 0.1667, 0.1685], ["Ga", 0.3333, 0.5, 0.1685], ["Ga", 0.5, 0.8333, 0.1685], ["Ga", 0.5, 0.3333, 0.1685], ["Ga", 0.6667, 0.6667, 0.1685], ["Ga", 0.8333, 1.0, 0.1685], ["Ga", 0.6667, 0.1667, 0.1685], ["Ga", 0.8333, 0.5, 0.1685], ["Ga", 0.0, 0.8333, 0.1685], ["Ga", 1.0, 0.3333, 0.1685], ["N", 0.0, 0.5, 0.1824], ["N", 0.1667, 0.8333, 0.1824], ["N", 0.0, 0.0, 0.1824], ["N", 0.1667, 0.3333, 0.1824], ["N", 0.3333, 0.6667, 0.1824], ["N", 0.3333, 0.1667, 0.1824], ["N", 0.5, 0.5, 0.1824], ["N", 0.6667, 0.8333, 0.1824], ["N", 0.5, 0.0, 0.1824], ["N", 0.6667, 0.3333, 0.1824], ["N", 0.8333, 0.6667, 0.1824], ["N", 0.8333, 0.1667, 0.1824], ["Ga", 0.0, 0.5, 0.2247], ["Ga", 0.1667, 0.8333, 0.2247], ["Ga", 0.0, 0.0, 0.2247], ["Ga", 0.1667, 0.3333, 0.2247], ["Ga", 0.3333, 0.6667, 0.2247], ["Ga", 0.3333, 0.1667, 0.2247], ["Ga", 0.5, 0.5, 0.2247], ["Ga", 0.6667, 0.8333, 0.2247], ["Ga", 0.5, 0.0, 0.2247], ["Ga", 0.6667, 0.3333, 0.2247], ["Ga", 0.8333, 0.6667, 0.2247], ["Ga", 0.8333, 0.1667, 0.2247], ["N", 0.1667, 0.6667, 0.2385], ["N", 0.3333, 1.0, 0.2385], ["N", 0.1667, 0.1667, 0.2385], ["N", 0.3333, 0.5, 0.2385], ["N", 0.5, 0.8333, 0.2385], ["N", 0.5, 0.3333, 0.2385], ["N", 0.6667, 0.6667, 0.2385], ["N", 0.8333, 1.0, 0.2385], ["N", 0.6667, 0.1667, 0.2385], ["N", 0.8333, 0.5, 0.2385], ["N", 0.0, 0.8333, 0.2385], ["N", 1.0, 0.3333, 0.2385], ["H", 0.3333, 1.0, 0.2606], ["H", 0.1667, 0.1667, 0.2606], ["H", 0.3333, 0.5, 0.2606], ["H", 0.5, 0.8333, 0.2606], ["H", 0.6667, 0.6667, 0.2606], ["H", 0.6667, 0.1667, 0.2606], ["H", 0.8333, 0.5, 0.2606], ["H", 0.0, 0.8333, 0.2606], ["H", 1.0, 0.3333, 0.2606], ["Be", 0.4574, 0.3032, 0.9483], ["Be", 0.0737, 0.1307, 0.8643], ["O", 0.8085, 0.1419, 0.9588], ["O", 0.3537, 0.1575, 0.6525], ["O", 0.8774, 0.4431, 0.8281], ["O", 0.9522, 0.1439, 0.7913], ["O", 0.6181, 0.37, 0.7274], ["O", 0.5826, 0.2695, 0.7901], ["Nd", 0.9788, 0.3347, 0.9274], ["O", 0.882, 0.3309, 0.7665], ["Be", 0.7705, 0.74, 0.9425], ["Be", 0.3201, 0.9818, 0.9484], ["O", 0.1837, 0.0642, 0.8687], ["Nd", 0.4033, 0.5307, 0.9288], ["O", 0.7079, 0.0561, 0.8207], ["O", 0.9026, 0.5585, 0.6895], ["Nd", 0.802, 0.4905, 0.7863], ["O", 0.0408, 0.5306, 0.9618], ["O", 0.4951, 0.4739, 0.6495], ["O", 0.9174, 0.8287, 0.9182], ["Nd", 0.4773, 0.6033, 0.7909], ["Be", 0.9201, 0.2054, 0.7636], ["O", 0.0415, 0.6436, 0.8794], ["O", 0.5417, 0.9398, 0.7404], ["O", 0.4212, 0.99, 0.7868], ["O", 0.3852, 0.3428, 0.7073], ["O", 0.3201, 0.128, 0.7582], ["Nd", 0.1849, 0.7175, 0.6794], ["O", 0.2715, 0.9573, 0.9119], ["O", 0.8089, 0.6258, 0.959], ["O", 0.6968, 0.1983, 0.6957], ["Be", 0.9564, 0.1452, 0.7234], ["O", 0.0456, 0.9408, 0.7387], ["O", 0.6566, 0.8143, 0.7691], ["O", 0.906, 0.032, 0.8578], ["O", 0.9969, 0.057, 0.9606], ["Nd", 0.1823, 0.214, 0.7827], ["Be", 0.4765, 0.6749, 0.8482], ["O", 0.8573, 0.1565, 0.6461], ["O", 0.6169, 0.8167, 0.6472], ["Nd", 0.3219, 0.4707, 0.6767], ["Nd", 0.7013, 0.988, 0.6818], ["O", 0.4863, 0.9579, 0.6477], ["O", 0.1665, 0.3799, 0.9579], ["O", 0.6226, 0.3312, 0.9581], ["O", 0.4391, 0.7993, 0.6913], ["Nd", 0.0208, 0.7461, 0.8391], ["O", 0.1876, 0.5542, 0.917], ["O", 0.6233, 0.7261, 0.8349], ["Be", 0.8411, 0.0086, 0.9491], ["O", 0.1354, 0.3039, 0.6492], ["O", 0.147, 0.5164, 0.7029], ["O", 0.0638, 0.2048, 0.8943], ["Be", 0.199, 0.0866, 0.8321], ["O", 0.345, 0.7285, 0.7733], ["Nd", 0.1479, 0.0861, 0.9255], ["Nd", 0.7827, 0.4325, 0.8733], ["O", 0.517, 0.9119, 0.8825], ["Nd", 0.2852, 0.7139, 0.8798], ["Be", 0.633, 0.7198, 0.7411], ["Be", 0.6913, 0.6187, 0.8319], ["O", 0.0881, 0.9666, 0.8109], ["O", 0.2904, 0.8921, 0.7197], ["Be", 0.2497, 0.9744, 0.8798], ["O", 0.7774, 0.632, 0.8606], ["O", 0.069, 0.8599, 0.6822], ["O", 0.6375, 0.6593, 0.922], ["Be", 0.9974, 0.1441, 0.658], ["Nd", 0.6527, 0.1932, 0.7456], ["O", 0.2524, 0.4456, 0.7835], ["Nd", 0.5078, 0.0336, 0.8383], ["Nd", 0.5566, 0.3132, 0.676], ["O", 0.342, 0.6577, 0.9618], ["O", 0.1751, 0.864, 0.9615], ["Nd", 0.6202, 0.0577, 0.9213], ["O", 0.8116, 0.0838, 0.7407], ["O", 0.3939, 0.3117, 0.9129], ["Be", 0.6912, 0.9261, 0.7434], ["Be", 0.5105, 0.419, 0.7294], ["O", 0.4647, 0.9889, 0.9578], ["Nd", 0.8912, 0.7273, 0.7171], ["Be", 0.8796, 0.5624, 0.6558], ["Be", 0.4173, 0.1414, 0.7855], ["O", 0.0158, 0.5464, 0.6441], ["O", 0.963, 0.1328, 0.6915], ["Be", 0.4465, 0.8865, 0.7687], ["O", 0.4525, 0.4276, 0.9644], ["O", 0.3544, 0.175, 0.8161], ["Be", 0.4644, 0.8058, 0.6561], ["O", 0.9891, 0.9964, 0.6458], ["O", 0.8051, 0.0141, 0.9136], ["Nd", 0.0237, 0.6971, 0.9287], ["O", 0.8815, 0.7035, 0.6447], ["O", 0.8364, 0.2309, 0.8817], ["O", 0.5596, 0.265, 0.8529], ["O", 0.5522, 0.465, 0.8217], ["Be", 0.7459, 0.4679, 0.9462], ["O", 0.1612, 0.2255, 0.8367], ["O", 0.8312, 0.4509, 0.9216], ["O", 0.3726, 0.702, 0.8301], ["Nd", 0.9103, 0.2472, 0.8312], ["Be", 0.9799, 0.8576, 0.6565], ["Nd", 0.1671, 0.8713, 0.7701], ["Be", 0.28, 0.7066, 0.8052], ["Nd", 0.9224, 0.3554, 0.6781], ["O", 0.743, 0.4018, 0.6454], ["Be", 0.5258, 0.3053, 0.8197], ["O", 0.1355, 0.6922, 0.8049], ["O", 0.0621, 0.2635, 0.7429], ["Nd", 0.3813, 0.3392, 0.8645], ["Nd", 0.8223, 0.9187, 0.8089], ["Nd", 0.1202, 0.5046, 0.7535], ["Nd", 0.7417, 0.8019, 0.8861], ["Be", 0.892, 0.1139, 0.8873], ["O", 0.9816, 0.6462, 0.7519], ["O", 0.7416, 0.8511, 0.9615], ["O", 0.2692, 0.8941, 0.8548], ["O", 0.8122, 0.688, 0.8062], ["Be", 0.1908, 0.5515, 0.9522], ["O", 0.7132, 0.8266, 0.7176], ["O", 0.3378, 0.1444, 0.959], ["O", 0.5536, 0.5625, 0.7448], ["Be", 0.4219, 0.8758, 0.7168], ["O", 0.325, 0.6643, 0.6458], ["O", 0.4163, 0.5734, 0.8737], ["Nd", 0.2253, 0.0678, 0.7085]]}, "definitions": "The barrier for holes is the channel's valence edge less the insulator's, and that for electrons is the insulator's conduction edge less the channel's. By our own rule, the glass's valence edge passes over one filled level for every 20 anions, which in oxides usually puts it 0.2 to 0.7 eV under the highest, and with nitrogen can put it further. Its conduction edge passes over up to as many empty levels that are spread over fewer than ten atoms.", "run_times": ["r²SCAN and HSE06 on the channel's crystal in our DFT code (4 atoms): 11 s on 16 vCPUs (Intel Xeon).", "melt, quench and vibrations of the glass with PET-MAD, 6 runs (117 atoms): 1,978 to 2,668 s each on 4 vCPUs (AMD EPYC).", "r²SCAN relaxation of the glass in our DFT code, 6 runs (117 atoms): 189 to 383 s each on 16 vCPUs (AMD EPYC, Intel Xeon).", "levels of the glass in our DFT code, once with HSE06 and twice with dielectric-dependent PBE0, 6 runs (117 atoms): 188 to 441 s each on 16 vCPUs (AMD EPYC, Intel Xeon).", "melt and quench of the insulator on the channel with PET-MAD, 10 runs (294 atoms): 1,024 to 3,046 s each on 16 vCPUs (AMD EPYC).", "r²SCAN relaxation of the stack in our DFT code, 10 runs (384 atoms): 385 to 905 s each on 16 vCPUs (AMD EPYC, Intel Xeon)."]}